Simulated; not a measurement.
{"material": "La₃In on BAs(110)", "family": "metallic compounds on III–V and II–VI semiconductors", "design": {"semiconductor": "BAs", "face": "(110)", "contact": "La3In"}, "name": "La₃In on BAs(110)", "semiconductor": "BAs", "semiconductor_face": "(110)", "contact": "La3In", "contact_structure": "relaxed from COD 1538828", "contact_space_group": "Pm-3m", "spin": "none, so any magnetic order is left out", "terminating_element": null, "segregated_element": null, "method": "Periodic cells of alternating semiconductor and contact, each with two interfaces and its own orientation of the contact, which takes the strain. The learned potential PET-MAD chose each cell's endings and arrangement. Our DFT code then relaxed all but the semiconductor's middle in r²SCAN (PAW, 480 eV). A barrier joins r²SCAN's Fermi level to the bulk's HSE06 band edges through the electrostatic potential in that middle, with spin–orbit coupling in the valence edge. It and the interface energy are means of the cell's two interfaces. The interface energy is against the bulk semiconductor and the strained contact, whose strain energy is the learned potential's, at the chemical potentials given, which are in the middle of any range that is left free, and against the pure element for any added atoms. That with no reservoir has each cell at the potentials that favour it least, of those that the two crystals allow. A relaxation has settled once its forces are under 0.12 eV/Å and the next step promises under 0.03 eV, or once they are under 0.35 eV/Å and two steps have gained under 0.03 eV.", "check_against_measurements": {"summary": "This method failed its comparison with measurements on such contacts. Against 47 published barriers of cleanly laid contacts on III–V crystals, nearly all pure metals and two on an antimony-covered face, it was 0.30 eV off (root mean square), and 0.19 eV too low on average. The difference between two contacts on one crystal was 0.22 eV off, which is worse than the 0.17 eV of predicting none, though the difference between two semiconductors under one metal did beat that. These compounds, the ordered alloys and interface energies are unchecked. So these values are this method's, and aren't known to be a real contact's.", "properties": {}}, "notes": ["arsenic's chemical potential is against its layers as r²SCAN relaxed them, which lie much further apart than in grey arsenic", "every interface is clean and at 0 K; the search lets the outer 3 to 4 Å of each crystal mix, which for a reactive metal can take up most or all of the contact, as that may be only 11 Å thick", "the search is short and can miss the lowest arrangement, and the barriers have no image lowering or band bending", "the k-mesh is shifted to leave out the zone's centre, so states at a band's very edge aren't sampled; a negative barrier means that the Fermi level lies in the band, and its size is rough", "VASP supplied the band edges' small steps from the k-mesh to the true extrema, and the spin–orbit shift"], "caution": "Some of these results are doubtful; see the notes after them.", "electron_barrier_eV": 1.44, "hole_barrier_eV": 0.32, "hse06_band_gap_eV": 1.76, "interface_energy_J_per_m2": -1.28, "interface_energy_with_no_reservoir_J_per_m2": -1.0, "values_are": "means over the cells", "cells_without_a_result": 0, "barrier_standard_error_eV": 0.14, "barrier_standard_error_is": "from the 0.14 eV by which such a contact's cells usually scatter", "chemical_potentials_against_the_elements_eV": {"B": -0.1, "As": -0.1, "La": -0.26, "In": -0.79}, "cells": [{"contact_face": "(110)", "contact_strains_percent": [-5.7, -5.7], "area_angstrom2": 64.8, "formula": "As53B47In6La24", "electron_barrier_eV": 1.44, "hole_barrier_eV": 0.32, "interface_energy_J_per_m2": -1.28, "rough_electron_barriers_at_the_semiconductors_upper_and_lower_faces_from_the_field_in_its_middle_eV": [1.37, 1.5], "k_mesh": [4, 4, 1], "largest_force_eV_per_angstrom": 0.091, "relaxation_settled": true, "thickest_mixed_layer_angstrom": 4.2, "contact_atoms": 30, "contact_atoms_over_3.6_angstrom_from_the_semiconductors": 12, "structure_from_the_learned_potential": {"lattice_angstrom": [[6.769, 4.786, 0.0], [-6.769, 4.786, 0.0], [1.65, -0.956, 37.486]], "species": ["In", "In", "La", "La", "As", "La", "As", "La", "As", "As", "La", "La", "B", "As", "B", "As", "B", "As", "B", "As", "B", "As", "As", "B", "B", "B", "As", "As", "B", "B", "As", "B", "As", "B", "As", "B", "As", "B", "As", "B", "As", "B", "As", "B", "As", "B", "As", "B", "As", "B", "As", "B", "As", "B", "As", "B", "As", "B", "As", "B", "As", "B", "As", "B", "As", "B", "As", "B", "As", "B", "As", "B", "As", "B", "As", "B", "As", "B", "As", "B", "As", "B", "As", "B", "As", "B", "As", "As", "B", "As", "B", "B", "As", "B", "As", "B", "As", "As", "B", "B", "As", "B", "La", "As", "As", "B", "La", "La", "As", "As", "La", "La", "La", "As", "In", "In", "La", "La", "La", "La", "La", "La", "In", "In", "La", "La", "La", "La", "La", "La"], "cartesian_positions_angstrom": [[0.103, 8.276, -14.61], [0.127, 3.456, -14.501], [-3.304, 3.681, -13.98], [3.432, 3.054, -13.969], [3.55, 5.723, -12.601], [0.153, 6.015, -12.239], [-3.289, 5.702, -11.823], [0.054, 1.348, -11.706], [0.108, 8.338, -10.35], [-0.627, 3.97, -10.233], [3.907, 3.428, -10.233], [-3.605, 2.823, -10.236], [-2.367, 5.16, -10.022], [1.722, 1.318, -8.599], [0.055, 9.538, -8.574], [5.07, 5.943, -8.509], [-3.314, 4.952, -8.486], [1.645, 5.881, -8.451], [-0.06, 4.747, -8.375], [-1.625, 6.062, -8.276], [3.353, 4.904, -8.143], [-3.376, 3.583, -6.868], [0.037, 8.434, -6.794], [1.672, 2.36, -6.779], [-1.687, 2.374, -6.786], [1.681, 7.189, -6.792], [-0.004, 3.544, -6.745], [3.352, 3.567, -6.685], [-1.673, 7.301, -6.679], [-3.383, 4.781, -5.117], [1.69, 5.999, -5.078], [0.01, 0.015, -5.078], [-1.682, 5.98, -5.069], [0.005, 4.78, -5.08], [-1.698, 1.196, -5.076], [3.374, 4.808, -5.028], [-5.074, 5.978, -5.081], [-1.692, 7.18, -3.384], [-3.384, 3.59, -3.384], [1.692, 2.393, -3.384], [0.0, 8.376, -3.384], [1.692, 7.18, -3.384], [0.0, 3.59, -3.384], [-1.692, 2.393, -3.384], [3.384, 3.59, -3.384], [-6.769, 4.786, -1.692], [-1.692, 5.983, -1.692], [3.384, 4.786, -1.692], [-5.077, 5.983, -1.692], [-3.384, 4.786, -1.692], [1.692, 5.983, -1.692], [0.0, 4.786, -1.692], [-1.692, 1.197, -1.692], [1.692, 2.393, 0.0], [0.0, 8.376, 0.0], [-1.692, 2.393, 0.0], [3.384, 3.59, 0.0], [-1.692, 7.18, 0.0], [-3.384, 3.59, 0.0], [1.692, 7.18, 0.0], [0.0, 3.59, 0.0], [3.384, 4.786, 1.692], [-5.077, 5.983, 1.692], [0.0, 4.786, 1.692], [-1.692, 1.197, 1.692], [-6.769, 4.786, 1.692], [-1.692, 5.983, 1.692], [-3.384, 4.786, 1.692], [1.692, 5.983, 1.692], [-1.692, 2.393, 3.384], [3.384, 3.59, 3.384], [1.692, 7.18, 3.384], [0.0, 3.59, 3.384], [1.692, 2.393, 3.384], [0.0, 8.376, 3.384], [-1.692, 7.18, 3.384], [-3.384, 3.59, 3.384], [-0.017, 4.782, 5.074], [-1.7, 1.2, 5.088], [-3.377, 4.774, 5.11], [1.686, 5.983, 5.069], [3.392, 4.809, 5.06], [-5.072, 5.966, 5.042], [-0.006, 0.005, 5.058], [-1.69, 5.993, 5.088], [1.713, 2.433, 6.636], [3.383, 3.609, 6.722], [-0.021, 3.554, 6.741], [1.704, 7.164, 6.764], [0.043, 8.403, 6.781], [-1.727, 2.374, 6.812], [-1.694, 7.192, 6.815], [-3.403, 3.58, 6.844], [0.143, 0.239, 8.306], [1.84, 1.411, 8.367], [-0.036, 4.745, 8.402], [1.597, 5.99, 8.452], [-1.707, 5.941, 8.514], [-3.458, 4.811, 8.533], [3.023, 4.453, 8.554], [-1.658, 1.164, 8.586], [2.386, 3.126, 9.653], [-0.432, 8.244, 10.167], [0.413, 3.633, 10.108], [-4.308, 3.999, 10.404], [-1.088, 2.202, 10.359], [3.215, 5.975, 11.019], [-1.836, 4.86, 11.35], [3.226, 2.763, 11.536], [-0.715, 1.143, 12.152], [-4.851, 5.008, 13.272], [1.054, 4.135, 13.441], [4.991, 3.164, 13.723], [-1.815, 4.899, 14.45], [1.475, 7.014, 15.084], [-4.715, 7.141, 15.86], [-1.976, 1.956, 14.693], [-1.374, 7.186, 16.638], [3.107, 5.074, 17.444], [-3.409, 4.13, 17.083], [-0.162, 4.418, 17.283], [-0.105, 10.021, 17.438], [-1.57, 7.383, 19.8], [-1.626, 2.391, 19.666], [1.711, 7.559, 19.382], [-4.883, 6.931, 19.29], [0.281, 4.859, 21.076], [-0.127, 9.747, 21.894], [-3.412, 4.853, 21.03], [3.459, 4.861, 21.411]]}, "structure_relaxed_in_r2scan": {"lattice_angstrom": [[6.769, 4.786, 0.0], [-6.769, 4.786, 0.0], [1.637, -1.021, 37.577]], "species": ["In", "In", "La", "La", "As", "La", "As", "La", "As", "As", "La", "La", "B", "As", "B", "As", "B", "As", "B", "As", "B", "As", "As", "B", "B", "B", "As", "As", "B", "B", "As", "B", "As", "B", "As", "B", "As", "B", "As", "B", "As", "B", "As", "B", "As", "B", "As", "B", "As", "B", "As", "B", "As", "B", "As", "B", "As", "B", "As", "B", "As", "B", "As", "B", "As", "B", "As", "B", "As", "B", "As", "B", "As", "B", "As", "B", "As", "B", "As", "B", "As", "B", "As", "B", "As", "B", "As", "As", "B", "As", "B", "B", "As", "B", "As", "B", "As", "As", "B", "B", "As", "B", "La", "As", "As", "B", "La", "La", "As", "As", "La", "La", "La", "As", "In", "In", "La", "La", "La", "La", "La", "La", "In", "In", "La", "La", "La", "La", "La", "La"], "cartesian_positions_angstrom": [[0.163, 8.462, -14.56], [0.2, 3.569, -14.514], [-3.21, 3.901, -14.084], [3.553, 3.149, -13.997], [3.402, 5.947, -12.781], [0.122, 6.141, -12.218], [-3.33, 5.811, -11.826], [0.135, 1.484, -11.657], [0.038, 8.46, -10.37], [-0.681, 4.052, -10.265], [3.763, 3.709, -10.441], [-3.664, 2.962, -10.279], [-2.423, 5.263, -10.018], [1.712, 1.369, -8.582], [0.049, 9.591, -8.541], [5.054, 5.954, -8.535], [-3.317, 5.002, -8.483], [1.684, 5.858, -8.52], [-0.076, 4.806, -8.398], [-1.635, 6.167, -8.314], [3.391, 4.782, -8.19], [-3.377, 3.607, -6.872], [0.042, 8.425, -6.803], [1.668, 2.395, -6.76], [-1.704, 2.388, -6.8], [1.701, 7.171, -6.822], [-0.022, 3.579, -6.768], [3.358, 3.574, -6.646], [-1.682, 7.307, -6.635], [-3.388, 4.79, -5.108], [1.693, 5.998, -5.091], [0.01, 0.01, -5.078], [-1.68, 5.978, -5.064], [0.002, 4.785, -5.073], [-1.701, 1.199, -5.09], [3.372, 4.807, -5.018], [-5.084, 5.984, -5.085], [-1.692, 7.18, -3.384], [-3.384, 3.59, -3.384], [1.692, 2.393, -3.384], [0.0, 8.376, -3.384], [1.692, 7.18, -3.384], [0.0, 3.59, -3.384], [-1.692, 2.393, -3.384], [3.384, 3.59, -3.384], [-6.769, 4.786, -1.692], [-1.692, 5.983, -1.692], [3.384, 4.786, -1.692], [-5.077, 5.983, -1.692], [-3.384, 4.786, -1.692], [1.692, 5.983, -1.692], [0.0, 4.786, -1.692], [-1.692, 1.197, -1.692], [1.692, 2.393, 0.0], [0.0, 8.376, 0.0], [-1.692, 2.393, 0.0], [3.384, 3.59, 0.0], [-1.692, 7.18, 0.0], [-3.384, 3.59, 0.0], [1.692, 7.18, 0.0], [0.0, 3.59, 0.0], [3.384, 4.786, 1.692], [-5.077, 5.983, 1.692], [0.0, 4.786, 1.692], [-1.692, 1.197, 1.692], [-6.769, 4.786, 1.692], [-1.692, 5.983, 1.692], [-3.384, 4.786, 1.692], [1.692, 5.983, 1.692], [-1.692, 2.393, 3.384], [3.384, 3.59, 3.384], [1.692, 7.18, 3.384], [0.0, 3.59, 3.384], [1.692, 2.393, 3.384], [0.0, 8.376, 3.384], [-1.692, 7.18, 3.384], [-3.384, 3.59, 3.384], [-0.013, 4.784, 5.075], [-1.697, 1.198, 5.092], [-3.375, 4.775, 5.11], [1.69, 5.984, 5.077], [3.393, 4.809, 5.058], [-5.071, 5.967, 5.042], [-0.002, 0.005, 5.055], [-1.687, 5.992, 5.088], [1.716, 2.428, 6.64], [3.384, 3.609, 6.718], [-0.015, 3.557, 6.751], [1.701, 7.163, 6.771], [0.045, 8.41, 6.767], [-1.715, 2.369, 6.82], [-1.688, 7.201, 6.787], [-3.395, 3.573, 6.85], [0.151, 0.204, 8.329], [1.842, 1.397, 8.372], [-0.033, 4.748, 8.413], [1.603, 5.988, 8.468], [-1.703, 5.962, 8.491], [-3.45, 4.801, 8.542], [3.057, 4.457, 8.56], [-1.632, 1.15, 8.593], [2.388, 3.12, 9.622], [-0.384, 8.222, 10.202], [0.424, 3.602, 10.122], [-4.289, 4.047, 10.436], [-1.096, 2.201, 10.431], [3.262, 6.051, 11.018], [-1.776, 4.944, 11.248], [3.222, 2.794, 11.52], [-0.673, 1.027, 12.182], [-4.74, 5.08, 13.286], [1.072, 4.104, 13.433], [5.058, 3.153, 13.656], [-1.784, 4.905, 14.415], [1.496, 6.978, 14.958], [-4.698, 7.147, 15.968], [-1.962, 1.968, 14.77], [-1.336, 7.176, 16.577], [3.1, 5.121, 17.57], [-3.459, 4.064, 17.034], [-0.171, 4.442, 17.259], [-0.192, 10.109, 17.494], [-1.594, 7.492, 19.765], [-1.633, 2.501, 19.715], [1.698, 7.809, 19.63], [-4.909, 6.915, 19.368], [0.349, 4.954, 21.045], [-0.114, 9.797, 21.937], [-3.281, 4.979, 21.072], [3.551, 4.961, 21.613]]}}], "notes_on_the_results": {"notes": ["in cell 1 the two interfaces together are rich in the semiconductor's anions, as the search could choose among a face's endings and add atoms; a real contact with fewer to draw on could have another barrier", "in its cell the two crystals have mixed, so the interface isn't abrupt: the barrier there is that of the mixed layer found, and not of the contact's own crystal and face, and the interface energy includes the heat of that reaction, as far as this thin cell and short search let it go", "the search could add or remove atoms at the chemical potentials given, as if from a reservoir, and the interface energy includes what that gained; had the two crystals been their only source, with pure elements left over, the same cells would give −1.00 J/m², or less if those elements reacted in turn"]}, "run_times": ["structure search with the learned potential PET-MAD (130 atoms): 1,112 s on 16 vCPUs (AMD EPYC).", "r²SCAN relaxation in our DFT code (130 atoms): 160 s on 16 vCPUs (AMD EPYC).", "r²SCAN single point in our DFT code (130 atoms): 531 s on 16 vCPUs (AMD EPYC)."]}